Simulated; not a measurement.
{"series": "Permittivity and gap: anatase TiO₂ with n times 1 Y for Ti and 1 F for O, in the lowest arrangement found, stress-free", "what_changes": "the share", "about": "These values are gathered from the members' own records, and the series may have further members that aren't given here. A pair of members is compared in the methods that have both. The methods disagree on it if two put it in opposite orders, each by more than any stated margin, and it's otherwise too close to tell if one is within that margin. Signs are counted likewise. A percentage is null where the mean size is within the margin. Agreement between methods doesn't show that they're right.", "quantities": [{"quantity": "1000 over the mean static permittivity", "methods_and_checks": [{"for": ["n = 0"], "about": "DFT in VASP at 0 K, in small ordered cells, from structures that the learned potential PET-MAD proposed. Each functional has its own relaxations. A ferroelectric cell's permittivity is that of one frozen domain. So a dopant or strain that makes it more polar can lower it here, and yet raise it at room temperature, by bringing the Curie point nearer. No such permittivity has a check against measurements. Of the checks against measurements that bear on such cells, r²SCAN+rVV10 passed 1 and missed 2, as the members' records say."}, {"for": ["n = 1 in 16 formula units, Ti₁₅YO₃₁F", "n = 1 in 8 formula units, Ti₇YO₁₅F", "n = 2 in 8 formula units, Ti₆Y₂O₁₄F₂"], "about": "DFT in VASP at 0 K, in small ordered cells, from structures that the learned potential PET-MAD proposed. Each functional has its own relaxations. A ferroelectric cell's permittivity is that of one frozen domain. So a dopant or strain that makes it more polar can lower it here, and yet raise it at room temperature, by bringing the Curie point nearer. No such permittivity has a check against measurements. Of the checks against measurements that bear on such cells, r²SCAN+rVV10 passed 1 and missed 3, as the members' records say. It missed the check of changes with doping and alloying. A doped cell is one arrangement in one shape of cell, either of which can decide the sign of a change."}], "members": [{"member": "n = 0", "r²SCAN+rVV10": 21.0, "PBEsol": 19.3, "LDA": 22.4}, {"member": "n = 1 in 16 formula units, Ti₁₅YO₃₁F", "note": "By formal charges, its ions' shifts give a polarisation in µC/cm² of 2.2 in r²SCAN+rVV10, 2.3 in PBEsol and 2.2 in the LDA. Its own record lists a doubt.", "r²SCAN+rVV10": 21.2, "PBEsol": 19.7, "LDA": 16.9}, {"member": "n = 1 in 8 formula units, Ti₇YO₁₅F", "note": "By formal charges, its ions' shifts give a polarisation in µC/cm² of 5.1 in r²SCAN+rVV10, 5.2 in PBEsol and 5.8 in the LDA. Its own record lists a doubt.", "r²SCAN+rVV10": 9.1, "PBEsol": 6.3, "LDA": 20.7}, {"member": "n = 2 in 8 formula units, Ti₆Y₂O₁₄F₂", "note": "Its own record lists a doubt.", "r²SCAN+rVV10": 25.6, "PBEsol": 23.5, "LDA": 23.9}], "agreement": {"margin": 0.4, "all methods": {"on_each_member's_sign": {"agree": 4, "disagree": 0}, "on_each_pair's_order": {"agree": 4, "disagree": 1, "too_close_to_tell": 1}}, "PBEsol against r²SCAN+rVV10": {"on_each_member's_sign": {"agree": 4, "disagree": 0}, "on_each_pair's_order": {"agree": 5, "disagree": 0, "too_close_to_tell": 1}, "mean_difference": -2.03, "mean_absolute_difference_as_percent_of_the_mean_size": 10.5, "mean_absolute_difference_in_changes_between_members_as_percent_of_their_mean_size": 8.7}, "LDA against r²SCAN+rVV10": {"on_each_member's_sign": {"agree": 4, "disagree": 0}, "on_each_pair's_order": {"agree": 4, "disagree": 1, "too_close_to_tell": 1}, "mean_difference": 1.75, "mean_absolute_difference_as_percent_of_the_mean_size": 24.7, "mean_absolute_difference_in_changes_between_members_as_percent_of_their_mean_size": 102.2}}}, {"quantity": "the permittivity between fields of ±1 MV/cm along the most polarisable axis", "methods_and_checks": [{"for": ["n = 0"], "about": "DFT in VASP at 0 K, in small ordered cells, from structures that the learned potential PET-MAD proposed. Each functional has its own relaxations. Of the checks against measurements that bear on such cells, r²SCAN+rVV10 passed none and missed 1, as the members' records say."}, {"for": ["n = 1 in 16 formula units, Ti₁₅YO₃₁F", "n = 1 in 8 formula units, Ti₇YO₁₅F", "n = 2 in 8 formula units, Ti₆Y₂O₁₄F₂"], "about": "DFT in VASP at 0 K, in small ordered cells, from structures that the learned potential PET-MAD proposed. Each functional has its own relaxations. Of the checks against measurements that bear on such cells, r²SCAN+rVV10 passed none and missed 1, as the members' records say. A doped cell is one arrangement in one shape of cell, either of which can decide the sign of a change."}], "members": [{"member": "n = 0", "r²SCAN+rVV10": 57.3, "PBEsol": 62.6, "LDA": 53.1}, {"member": "n = 1 in 16 formula units, Ti₁₅YO₃₁F", "note": "The field switches it in r²SCAN+rVV10 and PBEsol. Its own record lists a doubt.", "r²SCAN+rVV10": 88.7, "PBEsol": 96.0, "LDA": 77.0}, {"member": "n = 1 in 8 formula units, Ti₇YO₁₅F", "note": "Its own record lists a doubt.", "r²SCAN+rVV10": 117.0, "PBEsol": 122.0, "LDA": 77.9}, {"member": "n = 2 in 8 formula units, Ti₆Y₂O₁₄F₂", "note": "Its own record lists a doubt.", "r²SCAN+rVV10": 54.5, "PBEsol": 61.1, "LDA": 56.6}], "agreement": {"margin": 2.3, "all methods": {"on_each_member's_sign": {"agree": 4, "disagree": 0}, "on_each_pair's_order": {"agree": 4, "disagree": 1, "too_close_to_tell": 1}}, "PBEsol against r²SCAN+rVV10": {"on_each_member's_sign": {"agree": 4, "disagree": 0}, "on_each_pair's_order": {"agree": 5, "disagree": 0, "too_close_to_tell": 1}, "mean_difference": 6.05, "mean_absolute_difference_as_percent_of_the_mean_size": 7.6, "mean_absolute_difference_in_changes_between_members_as_percent_of_their_mean_size": 3.7}, "LDA against r²SCAN+rVV10": {"on_each_member's_sign": {"agree": 4, "disagree": 0}, "on_each_pair's_order": {"agree": 4, "disagree": 1, "too_close_to_tell": 1}, "mean_difference": -13.2, "mean_absolute_difference_as_percent_of_the_mean_size": 18.0, "mean_absolute_difference_in_changes_between_members_as_percent_of_their_mean_size": 59.9}}}, {"quantity": "the gap, in eV", "methods_and_checks": [{"for": ["n = 0"], "about": "DFT in VASP at 0 K, in small ordered cells, from structures that the learned potential PET-MAD proposed. Each functional has its own relaxations, but for the hybrids and any G₀W₀, which are on the r²SCAN+rVV10 structures. Of the checks against measurements that bear on such cells, HSE06 passed 1 and missed none, as the members' records say."}, {"for": ["n = 1 in 16 formula units, Ti₁₅YO₃₁F", "n = 1 in 8 formula units, Ti₇YO₁₅F", "n = 2 in 8 formula units, Ti₆Y₂O₁₄F₂"], "about": "DFT in VASP at 0 K, in small ordered cells, from structures that the learned potential PET-MAD proposed. Each functional has its own relaxations, but for the hybrids and any G₀W₀, which are on the r²SCAN+rVV10 structures. Of the checks against measurements that bear on such cells, HSE06 passed 1 and missed none, as the members' records say. A doped cell is one arrangement in one shape of cell, either of which can decide the sign of a change."}], "members": [{"member": "n = 0", "r²SCAN+rVV10": 2.55, "PBEsol": 2.14, "LDA": 2.11, "HSE06": 3.69, "dielectric-dependent hybrid": 3.5, "G₀W₀": 3.91}, {"member": "n = 1 in 16 formula units, Ti₁₅YO₃₁F", "note": "Its own record lists a doubt.", "r²SCAN+rVV10": 2.55, "PBEsol": 2.16, "LDA": 2.13, "HSE06": 3.71, "dielectric-dependent hybrid": 3.61}, {"member": "n = 1 in 8 formula units, Ti₇YO₁₅F", "note": "Its own record lists a doubt.", "r²SCAN+rVV10": 2.51, "PBEsol": 2.12, "LDA": 2.11, "HSE06": 3.65, "dielectric-dependent hybrid": 3.66}, {"member": "n = 2 in 8 formula units, Ti₆Y₂O₁₄F₂", "note": "Its own record lists a doubt.", "r²SCAN+rVV10": 2.9, "PBEsol": 2.5, "LDA": 2.55, "HSE06": 4.07, "dielectric-dependent hybrid": 4.22}], "agreement": {"margin": 0.02, "all methods": {"on_each_member's_sign": {"agree": 4, "disagree": 0}, "on_each_pair's_order": {"agree": 3, "disagree": 2, "too_close_to_tell": 1}}, "PBEsol against r²SCAN+rVV10": {"on_each_member's_sign": {"agree": 4, "disagree": 0}, "on_each_pair's_order": {"agree": 4, "disagree": 0, "too_close_to_tell": 2}, "mean_difference": -0.397, "mean_absolute_difference_as_percent_of_the_mean_size": 15.1, "mean_absolute_difference_in_changes_between_members_as_percent_of_their_mean_size": 6.0}, "LDA against r²SCAN+rVV10": {"on_each_member's_sign": {"agree": 4, "disagree": 0}, "on_each_pair's_order": {"agree": 3, "disagree": 0, "too_close_to_tell": 3}, "mean_difference": -0.402, "mean_absolute_difference_as_percent_of_the_mean_size": 15.3, "mean_absolute_difference_in_changes_between_members_as_percent_of_their_mean_size": 24.8}, "HSE06 against r²SCAN+rVV10": {"on_each_member's_sign": {"agree": 4, "disagree": 0}, "on_each_pair's_order": {"agree": 5, "disagree": 0, "too_close_to_tell": 1}, "mean_difference": 1.15, "mean_absolute_difference_as_percent_of_the_mean_size": 43.9, "mean_absolute_difference_in_changes_between_members_as_percent_of_their_mean_size": 9.4}, "dielectric-dependent hybrid against r²SCAN+rVV10": {"on_each_member's_sign": {"agree": 4, "disagree": 0}, "on_each_pair's_order": {"agree": 3, "disagree": 2, "too_close_to_tell": 1}, "mean_difference": 1.12, "mean_absolute_difference_as_percent_of_the_mean_size": 42.6, "mean_absolute_difference_in_changes_between_members_as_percent_of_their_mean_size": 102.6}}}]}